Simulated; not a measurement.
{"formula": "NaHf2(AsO4)3", "space_group": "R-3c", "property": "band gap under pressure", "method": {"name": "r²SCAN, from cells of slightly less and more volume with the shape and atoms relaxed, at 0 K", "program": "dft", "known_error": "In our tests of r²SCAN on nine mostly stiff crystals without moments, the gap's dE/d ln V was on average 1.0 eV from the measured one and its dE/dP 7 meV per GPa, though a soft crystal's error per GPa can be many times that."}, "notes": ["The slopes leave out spin–orbit coupling, which can change them.", "The remaining notes are on the crystal's structure and ground state.", "The gap in r²SCAN is typically 20 to 30% too narrow, by our tests."], "values": {"gap_slope_with_pressure_meV_per_GPa": 46.4, "gap_slope_with_log_volume_eV": -3.86, "least_direct_gap_slope_with_log_volume_eV": -3.86, "hydrostatic_bulk_modulus_GPa": 83.2}, "structure": {"cell": {"a": 9.168, "c": 22.932}, "sites": [["Na", "6b", 0, 0, 0], ["Hf", "12c", 0, 0, 0.1426], ["As", "18e", 0.2909, 0, 0.25], ["O", "36f", 0.0111, 0.1923, 0.1902], ["O", "36f", 0.0227, 0.1838, 0.9166]], "relaxed_in": "r²SCAN", "starting_structure": "a calculated one from the Materials Cloud three-dimensional crystals database, as copied in the data set Massive Atomic Diversity"}, "ground_state": {"method": "r²SCAN", "program": "dft", "energy_above_hull_meV_per_atom": 0, "band_gap_eV": 4.97, "band_gap_with_spin_orbit_eV": 4.97, "magnetic_order": "none"}, "notes_on_the_results": {"notes": ["With 2% less and more volume (steps of 0.02 in ln V), and the shape and atoms relaxed, the pressure changes by +1.72 and −1.61 GPa, which is a bulk modulus of 83.2 GPa. Each 1% of volume changes a by 0.20% and c by 0.60%.", "The r²SCAN gap changes by +76 meV when squeezed and by −78 meV when stretched, so dE/d ln V is −3.86 eV and dE/dP is 46.4 meV per GPa.", "The gap stays direct, so the least direct gap has nearly the same slope."]}, "run_times": {"this_property": ["r²SCAN relaxation in a fixed cell, 5 runs (36 atoms, 4×4×4 k-mesh): from 17 s (3 steps) to 37 s (6 steps) on 16 vCPUs (AMD EPYC), summing to 2.2 min.", "r²SCAN single point with band energies, 3 runs (36 atoms, 16 k-points, bands at 24 k-points): 12 to 13 s each on 16 vCPUs (AMD EPYC), summing to 37 s.", "Together these used 46 vCPU-minutes."]}}